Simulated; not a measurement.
{"material": "WSi₂N₄ on HfSe₃", "family": "stacked monolayers of unlike semiconductors", "design": {"first": "HfSe3", "second": "WSi2N4"}, "what": "The band offsets of one monolayer on another. The barrier for an electron is the second sheet's conduction edge less the first's, and for a hole the first's valence edge less the second's. Where a sheet's two faces are of different elements, the one named last faces the other sheet. A polar sheet's free structure may be given either way up. No sheet's stability was tested. Structures are Cartesian, in Å.", "method": "Each free sheet is relaxed in r²SCAN+rVV10 within its structure type, after a rough relaxation in PBEsol. Its band edges against the vacuum are HSE06's, with r²SCAN's shift by spin–orbit coupling. A slightly strained common cell, relaxed in r²SCAN+rVV10, adds the dipole that joining makes. It stands for a twisted or incommensurate stack, on which the spacing and binding depend. The sheets' mixing of states and screening of each other are left out, as are excitons, and an alloy is one ordered cell. All is in VASP, without spin polarisation.", "check_against_measurements": {"summary": "No barrier for electrons was scored against a measurement in this family. Five between dichalcogenides of Mo, W or Pt were missed by 0.07 eV on average (Baranowski 2017, Li 2021, Catanzaro 2023, Zhao 2024, Zhang 2025). The one that was found for another sheet, from MoS₂ into BN, is converted from two measurements for holes that disagree (Xing 2020, Huberich 2026), and the calculation is 1.3 eV under their mean. The barrier for holes failed its check, mostly through doubtful measurements that it missed by up to 2.8 eV, as from WSe₂ into SnS₂ (Zribi 2019). It was 0.4 to 0.5 eV too small into BN from three dichalcogenides (Ulstrup 2019, Sushko 2020, Magorrian 2022), and 0.4 too large from MoSe₂ into PbI₂ (Xiao 2020). From WS₂ into GaS it is 0.97 eV, against 0.58 for stoichiometric GaS and 0.92 for a sulphur-poor film (Lu 2021). The least change below is a guess from those misses. No binding energy was checked.", "properties": {"barrier for electrons": {"bar": "unchecked", "least_change_taken_as_resolved": "0.6 eV"}}, "failed": {"barrier for holes": "an error in a change of 1.12 eV, against a bar of 0.35 and 1.07 for predicting no change, mostly through three doubtful measurements among nine"}}, "caution": "Some of these results are doubtful; see the notes after them.", "first": {"name": "HfSe3", "formula": "HfSe3", "structure_type": "chains of trigonal prisms, like ZrSe₃", "edges_against_the_facing_vacuum_eV": {"r2SCAN": {"valence": -5.581, "conduction": -4.835}, "HSE06": {"valence": -5.812, "conduction": -4.623}, "HSE06_with_spin_orbit_shift": {"valence": -5.667, "conduction": -4.614}}, "edges_in_this_cell's_zone": ["Γ", "0.60 Å⁻¹ from Γ"], "gap_eV": 1.053, "least_direct_gap_eV": 1.245, "vacuum_rise_from_far_to_facing_side_eV": 0.0, "before_relaxing": {"symbols": ["Se", "Hf", "Se", "Se", "Hf", "Se", "Se", "Se"], "cell": [[3.7495, 0.0, 0.0], [0.0, 5.448172, 0.0], [0.0, 0.0, 20.192354]], "positions": [[2.812125, 4.730988, 7.0], [0.937375, 3.537263, 8.615598], [2.812125, 2.343537, 7.0], [2.812125, 3.537263, 10.597301], [2.812125, 0.813177, 11.576756], [0.937375, 0.813177, 9.595053], [0.937375, 5.067623, 13.192354], [0.937375, 2.006902, 13.192354]]}, "relaxed": {"symbols": ["Se", "Hf", "Se", "Se", "Hf", "Se", "Se", "Se"], "cell": [[3.722391, 0.0, 0.0], [0.0, 5.417273, 0.0], [0.0, 0.0, 20.156427]], "positions": [[2.791793, 4.696473, 7.0], [0.930598, 3.517202, 8.612925], [2.791793, 2.337931, 7.0], [2.791793, 3.517202, 10.576239], [2.791793, 0.808565, 11.543501], [0.930598, 0.808565, 9.580187], [0.930598, 5.046568, 13.156427], [0.930598, 1.987836, 13.156427]]}}, "second": {"name": "WSi2N4", "formula": "WSi2N4", "structure_type": "seven planes, like MoSi₂N₄", "edges_against_the_facing_vacuum_eV": {"r2SCAN": {"valence": -5.199, "conduction": -2.913}, "HSE06": {"valence": -5.583, "conduction": -2.824}, "HSE06_with_spin_orbit_shift": {"valence": -5.598, "conduction": -2.868}}, "edges_in_this_cell's_zone": ["Γ", "K"], "gap_eV": 2.73, "least_direct_gap_eV": 2.76, "vacuum_rise_from_far_to_facing_side_eV": 0.0, "before_relaxing": {"symbols": ["N", "Si", "N", "W", "N", "Si", "N"], "cell": [[2.9484, 0.0, 0.0], [-1.4742, 2.553389, 0.0], [0.0, 0.0, 21.318539]], "positions": [[1.4742, 0.85113, 7.0], [0.0, 1.70226, 7.643982], [0.0, 1.70226, 9.463982], [0.0, 0.0, 10.659269], [0.0, 1.70226, 11.854557], [0.0, 1.70226, 13.674557], [1.4742, 0.85113, 14.318539]]}, "relaxed": {"symbols": ["N", "Si", "N", "W", "N", "Si", "N"], "cell": [[2.895136, 0.0, 0.0], [-1.447568, 2.507261, 0.0], [0.0, 0.0, 20.969224]], "positions": [[1.447568, 0.835754, 7.0], [0.0, 1.671507, 7.492922], [0.0, 1.671507, 9.227917], [0.0, -0.0, 10.484612], [0.0, 1.671507, 11.741307], [0.0, 1.671507, 13.476302], [1.447568, 0.835754, 13.969224]]}}, "alignment": "type I, with both carriers lowest in HfSe₃", "barriers_from_first_into_second_eV": {"electron": 1.66, "hole": 0.017}, "stack": {"principal_strains": [[0.019, -0.0227], [0.0244, -0.018]], "spacing_A": 3.417, "rigid_binding_meV_per_A2": 18.53, "rise_of_second_sheet_by_the_dipole_eV": -0.086, "before_relaxing": {"symbols": ["Se", "Hf", "Se", "Se", "Hf", "Se", "Se", "Se", "Se", "Hf", "Se", "Se", "Hf", "Se", "Se", "Se", "Se", "Hf", "Se", "Se", "Hf", "Se", "Se", "Se", "Se", "Hf", "Se", "Se", "Hf", "Se", "Se", "Se", "N", "Si", "N", "W", "N", "Si", "N", "N", "Si", "N", "W", "N", "Si", "N", "N", "Si", "N", "W", "N", "Si", "N", "N", "Si", "N", "W", "N", "Si", "N", "N", "Si", "N", "W", "N", "Si", "N", "N", "Si", "N", "W", "N", "Si", "N", "N", "Si", "N", "W", "N", "Si", "N", "N", "Si", "N", "W", "N", "Si", "N", "N", "Si", "N", "W", "N", "Si", "N", "N", "Si", "N", "W", "N", "Si", "N", "N", "Si", "N", "W", "N", "Si", "N"], "cell": [[7.553061, 0.0, 0.0], [0.277431, 10.634778, 0.0], [0.0, 0.0, 30.257651]], "positions": [[2.952656, 4.609879, 7.0], [1.034195, 3.452351, 8.612925], [2.892263, 2.294824, 7.0], [2.92246, 3.452351, 10.576239], [2.853102, 0.793657, 11.543501], [0.964837, 0.793657, 9.580187], [1.073356, 4.953519, 13.156427], [0.995034, 1.951184, 13.156427], [3.091371, 9.927268, 7.0], [1.17291, 8.76974, 8.612925], [3.030978, 7.612213, 7.0], [3.061175, 8.76974, 10.576239], [2.991817, 6.111045, 11.543501], [1.103552, 6.111045, 9.580187], [1.212071, 10.270908, 13.156427], [1.133749, 7.268573, 13.156427], [6.729187, 4.609879, 7.0], [4.810725, 3.452351, 8.612925], [6.668794, 2.294824, 7.0], [6.69899, 3.452351, 10.576239], [6.629632, 0.793657, 11.543501], [4.741368, 0.793657, 9.580187], [4.849886, 4.953519, 13.156427], [4.771564, 1.951184, 13.156427], [6.867902, 9.927268, 7.0], [4.949441, 8.76974, 8.612925], [6.807509, 7.612213, 7.0], [6.837705, 8.76974, 10.576239], [6.768348, 6.111045, 11.543501], [4.880083, 6.111045, 9.580187], [4.988602, 10.270908, 13.156427], [4.910279, 7.268573, 13.156427], [4.419552, 8.548915, 23.257651], [5.530328, 7.259852, 22.764729], [5.530328, 7.259852, 21.029734], [6.030124, 8.871182, 19.773039], [5.530328, 7.259852, 18.516344], [5.530328, 7.259852, 16.781349], [4.419552, 8.548915, 16.288427], [5.030531, 5.648521, 23.257651], [6.141307, 4.359458, 22.764729], [6.141307, 4.359458, 21.029734], [6.641103, 5.970788, 19.773039], [6.141307, 4.359458, 18.516344], [6.141307, 4.359458, 16.781349], [5.030531, 5.648521, 16.288427], [5.641511, 2.748128, 23.257651], [6.752286, 1.459064, 22.764729], [6.752286, 1.459064, 21.029734], [7.252082, 3.070394, 19.773039], [6.752286, 1.459064, 18.516344], [6.752286, 1.459064, 16.781349], [5.641511, 2.748128, 16.288427], [1.698206, 9.515713, 23.257651], [2.808981, 8.22665, 22.764729], [2.808981, 8.22665, 21.029734], [3.308777, 9.83798, 19.773039], [2.808981, 8.22665, 18.516344], [2.808981, 8.22665, 16.781349], [1.698206, 9.515713, 16.288427], [2.309185, 6.615319, 23.257651], [3.41996, 5.326256, 22.764729], [3.41996, 5.326256, 21.029734], [3.919756, 6.937586, 19.773039], [3.41996, 5.326256, 18.516344], [3.41996, 5.326256, 16.781349], [2.309185, 6.615319, 16.288427], [2.920164, 3.714926, 23.257651], [4.030939, 2.425862, 22.764729], [4.030939, 2.425862, 21.029734], [4.530735, 4.037192, 19.773039], [4.030939, 2.425862, 18.516344], [4.030939, 2.425862, 16.781349], [2.920164, 3.714926, 16.288427], [3.531143, 0.814532, 23.257651], [4.919349, 10.160246, 22.764729], [4.919349, 10.160246, 21.029734], [5.141714, 1.136798, 19.773039], [4.919349, 10.160246, 18.516344], [4.919349, 10.160246, 16.781349], [3.531143, 0.814532, 16.288427], [7.140899, 7.582117, 23.257651], [0.698613, 6.293054, 22.764729], [0.698613, 6.293054, 21.029734], [1.19841, 7.904384, 19.773039], [0.698613, 6.293054, 18.516344], [0.698613, 6.293054, 16.781349], [7.140899, 7.582117, 16.288427], [7.751878, 4.681723, 23.257651], [1.309593, 3.39266, 22.764729], [1.309593, 3.39266, 21.029734], [1.809389, 5.00399, 19.773039], [1.309593, 3.39266, 18.516344], [1.309593, 3.39266, 16.781349], [7.751878, 4.681723, 16.288427], [0.809796, 1.78133, 23.257651], [1.920572, 0.492266, 22.764729], [1.920572, 0.492266, 21.029734], [2.420368, 2.103596, 19.773039], [1.920572, 0.492266, 18.516344], [1.920572, 0.492266, 16.781349], [0.809796, 1.78133, 16.288427], [6.52992, 10.482511, 23.257651], [7.640696, 9.193448, 22.764729], [7.640696, 9.193448, 21.029734], [0.31, 0.17, 19.773039], [7.640696, 9.193448, 18.516344], [7.640696, 9.193448, 16.781349], [6.52992, 10.482511, 16.288427]]}, "relaxed": {"symbols": ["Se", "Hf", "Se", "Se", "Hf", "Se", "Se", "Se", "Se", "Hf", "Se", "Se", "Hf", "Se", "Se", "Se", "Se", "Hf", "Se", "Se", "Hf", "Se", "Se", "Se", "Se", "Hf", "Se", "Se", "Hf", "Se", "Se", "Se", "N", "Si", "N", "W", "N", "Si", "N", "N", "Si", "N", "W", "N", "Si", "N", "N", "Si", "N", "W", "N", "Si", "N", "N", "Si", "N", "W", "N", "Si", "N", "N", "Si", "N", "W", "N", "Si", "N", "N", "Si", "N", "W", "N", "Si", "N", "N", "Si", "N", "W", "N", "Si", "N", "N", "Si", "N", "W", "N", "Si", "N", "N", "Si", "N", "W", "N", "Si", "N", "N", "Si", "N", "W", "N", "Si", "N", "N", "Si", "N", "W", "N", "Si", "N"], "cell": [[7.553061, 0.0, 0.0], [0.277431, 10.634778, 0.0], [0.0, 0.0, 30.515246]], "positions": [[2.942708, 4.626414, 7.00003], [1.034144, 3.452874, 8.599093], [2.90278, 2.277162, 7.005311], [2.922204, 3.452662, 10.553355], [2.852351, 0.791294, 11.551067], [0.963575, 0.79344, 9.595453], [1.094287, 4.938063, 13.144665], [0.984922, 1.975289, 13.131949], [3.081447, 9.943752, 7.0], [1.172681, 8.770279, 8.599458], [3.041412, 7.594628, 7.005226], [3.060724, 8.769671, 10.554931], [2.992104, 6.112211, 11.552581], [1.102982, 6.111641, 9.597475], [1.217788, 10.258072, 13.149122], [1.122789, 7.28949, 13.14952], [6.71904, 4.626461, 7.000093], [4.810716, 3.453156, 8.599501], [6.679145, 2.277198, 7.005101], [6.698858, 3.453336, 10.553787], [6.629266, 0.794366, 11.552029], [4.74066, 0.794005, 9.597607], [4.861622, 4.929332, 13.141421], [4.755511, 1.963202, 13.152377], [6.857777, 9.943618, 7.000106], [4.949323, 8.770395, 8.59991], [6.817679, 7.594511, 7.005592], [6.837491, 8.770355, 10.554619], [6.768947, 6.111033, 11.553956], [4.880147, 6.112045, 9.597633], [4.995522, 10.249829, 13.151826], [4.902612, 7.27854, 13.161343], [4.446833, 8.548731, 23.514223], [5.536284, 7.26044, 23.025711], [5.511469, 7.261376, 21.291362], [6.000916, 8.872373, 20.037333], [5.511748, 7.261757, 18.785456], [5.535618, 7.261887, 17.050308], [4.445895, 8.549382, 16.56532], [5.058161, 5.648239, 23.514799], [6.147487, 4.359098, 23.027183], [6.122685, 4.359958, 21.292283], [6.612527, 5.971562, 20.038094], [6.122717, 4.359803, 18.787342], [6.147121, 4.359653, 17.053355], [5.059026, 5.649333, 16.570219], [5.668932, 2.747285, 23.515246], [6.757482, 1.458212, 23.0262], [6.733514, 1.458929, 21.291741], [7.224124, 3.070725, 20.038486], [6.733294, 1.458403, 18.786566], [6.758012, 1.458878, 17.052951], [5.671374, 2.748478, 16.566195], [1.725388, 9.51564, 23.514679], [2.814299, 8.226606, 23.026097], [2.789695, 8.227051, 21.291689], [3.280117, 9.838252, 20.037518], [2.789795, 8.226419, 18.786041], [2.814775, 8.225476, 17.051852], [1.727173, 9.513891, 16.568875], [2.336695, 6.614881, 23.514508], [3.425981, 5.32608, 23.02643], [3.401591, 5.326411, 21.29193], [3.891073, 6.937718, 20.037864], [3.400929, 5.325546, 18.785302], [3.426225, 5.325531, 17.05056], [2.33767, 6.613707, 16.562052], [2.948057, 3.714027, 23.514518], [4.037141, 2.425307, 23.025937], [4.012668, 2.425762, 21.291319], [4.502593, 4.037134, 20.038269], [4.012118, 2.426113, 18.782899], [4.037163, 2.42584, 17.046382], [2.947378, 3.714502, 16.557812], [3.558187, 0.814232, 23.514351], [4.924263, 10.160249, 23.025459], [4.899636, 10.160734, 21.290694], [5.112941, 1.136974, 20.037254], [4.899777, 10.161778, 18.782415], [4.923965, 10.161007, 17.045696], [3.556416, 0.814812, 16.558854], [7.168284, 7.581607, 23.514301], [0.704405, 6.292716, 23.026335], [0.679653, 6.293914, 21.291704], [1.168962, 7.90516, 20.037735], [0.679644, 6.294229, 18.784128], [0.703863, 6.293394, 17.049188], [7.167473, 7.582464, 16.560702], [0.226697, 4.680802, 23.51472], [1.315829, 3.391905, 23.026112], [1.291867, 3.393267, 21.291828], [1.78089, 5.004945, 20.038205], [1.291822, 3.394336, 18.78538], [1.315813, 3.392473, 17.050721], [0.224787, 4.681008, 16.566884], [0.836589, 1.781216, 23.514698], [1.926128, 0.492418, 23.026149], [1.90205, 0.492693, 21.29184], [2.391978, 2.104019, 20.037539], [1.902503, 0.492233, 18.786793], [1.927118, 0.491217, 17.053657], [0.837399, 1.779648, 16.572433], [6.556703, 10.481665, 23.51446], [7.64649, 9.193212, 23.026076], [7.621525, 9.194378, 21.291486], [0.28141, 0.170178, 20.03831], [7.621077, 9.194124, 18.784128], [7.646578, 9.193359, 17.049159], [6.558263, 10.483446, 16.560254]]}}, "notes_on_the_results": {"warnings": ["One barrier is too near zero for this method to settle the type of alignment."]}, "run_times": ["r²SCAN+rVV10 relaxation of a free sheet in VASP, on 9×6 k-points (8 atoms): 1,278 s on 16 vCPUs (Intel Xeon).", "r²SCAN and HSE06 bands of a free sheet in VASP, on 12×10 k-points (8 atoms): 581 s on 60 vCPUs (AMD EPYC).", "r²SCAN bands of a free sheet with spin–orbit coupling in VASP, on 12×10 k-points (8 atoms): 486 s on 60 vCPUs (Intel Xeon).", "r²SCAN+rVV10 relaxation of a free sheet in VASP, on 11×11 k-points (7 atoms): 219 s on 16 vCPUs (AMD EPYC).", "r²SCAN and HSE06 bands of a free sheet in VASP, on 18×18 k-points (7 atoms): 476 s on 16 vCPUs (Intel Xeon).", "r²SCAN bands of a free sheet with spin–orbit coupling in VASP, on 36×36 k-points (7 atoms): 925 s on 16 vCPUs (AMD EPYC).", "r²SCAN+rVV10 search for the stack's spacing in VASP, on 3×2 k-points (109 atoms): 3,599 s on 16 vCPUs (Intel Xeon).", "r²SCAN+rVV10 relaxation of the stack in VASP, on 3×2 k-points (109 atoms): 4,192 s on 16 vCPUs (AMD EPYC).", "r²SCAN+rVV10 energy and dipole of the stack in VASP, on 3×2 k-points (109 atoms): 1,498 s on 16 vCPUs (AMD EPYC).", "r²SCAN+rVV10 energy and dipole of the stack's lower sheet in VASP, on 3×2 k-points (32 atoms): 405 s on 16 vCPUs (AMD EPYC).", "r²SCAN+rVV10 energy and dipole of the stack's upper sheet in VASP, on 3×2 k-points (77 atoms): 613 s on 16 vCPUs (AMD EPYC)."]}